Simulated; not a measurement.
{"formula": "ZnInAlSe4", "space_group": "I-4", "property": "relaxed structure and formation energy", "method": {"name": "r²SCAN+rVV10", "program": "dft"}, "notes": ["A learned potential took the relaxation's first steps, and DFT finished it. No distortion of lower symmetry was looked for, except any that an order of spins or orbitals brings, so the crystal may be unstable against one.", "The hull is built from a list of measured and predicted phases of these elements, in the same method. Most of those were relaxed by a learned potential and then loosely by DFT, which in a few left the potential's cell as it was.", "The formation energy is relative to hcp Zn, fcc In, fcc Al and trigonal Se.", "Our list of phases has no other structure of this formula, so none was compared.", "The gap in r²SCAN+rVV10 is typically 20 to 30% too narrow, by our tests."], "structure": {"cell": {"a": 5.599, "c": 11.249}, "sites": [["Zn", "2a", 0, 0, 0], ["In", "2c", 0, 0.5, 0.25], ["Al", "2d", 0, 0.5, 0.75], ["Se", "8g", 0.2208, 0.2523, 0.6148]], "relaxed_in": "r²SCAN+rVV10", "before_relaxation": {"source": "a calculated one from the Alexandria database", "space_group": "I-4", "cell": {"a": 5.68, "c": 11.469}, "sites": [["Zn", "2a", 0, 0, 0], ["In", "2c", 0, 0.5, 0.25], ["Al", "2d", 0, 0.5, 0.75], ["Se", "8g", 0.2209, 0.2534, 0.6158]]}}, "values": {"formation_energy_eV_per_atom": -0.855, "energy_above_hull_meV_per_atom": 1, "cohesive_energy_eV_per_atom": 3.55, "band_gap_eV": 1.87, "gap_is_direct": true, "least_direct_gap_eV": 1.87, "density_g_per_cm3": 4.93, "volume_Å3_per_atom": 25.19, "magnetic_order": "none", "dimensions_of_bonding": 3, "is_polar": false, "nearest_neighbours_Å": {"Al–Se": 2.4, "Zn–Se": 2.46, "In–Se": 2.6}, "neighbours": {"Zn": "4 Se at 2.46 Å [ZnSe₄ tetrahedron, angles 106 to 117°]", "In": "4 Se at 2.60 Å [InSe₄ tetrahedron]", "Al": "4 Se at 2.40 Å [AlSe₄ tetrahedron, angles 101 to 114°]", "Se": "1 Al at 2.40 Å, 1 Zn at 2.46 Å and 1 In at 2.60 Å"}, "shortest_distances_of_other_pairs_Å": {"In–Al": 3.96, "Zn–In": 3.97, "Zn–Al": 3.97}, "lowest_mixture_of_other_formulas": [{"formula": "ZnAl2Se4", "space_group": "I-4", "share_of_atoms": 0.5, "formation_energy_eV_per_atom": -0.976, "structure_is_from": "the Materials Project"}, {"formula": "ZnIn2Se4", "space_group": "I-4", "share_of_atoms": 0.5, "formation_energy_eV_per_atom": -0.737, "structure_is_from": "the Materials Project"}], "energy_above_that_mixture_meV_per_atom": 1}, "notes_on_the_results": {"notes": ["Through its 4 Se, Zn shares corners with 4 In and 4 Al. Through its 4 Se, In shares corners with 4 Zn and 4 Al. Through its 4 Se, Al shares corners with 4 Zn and 4 In.", "No moments survive from a start with parallel spins.", "The band gap is direct, at Γ."], "on_the_method": {"known_error": "On compounds with a large volume per atom in our tests, it missed measured formation enthalpies by 0.06 eV per atom and volumes by 1.7% on average. Its competing phases and elements may have used any of our builds. Put on one zero, their energies agreed within 0.13 meV per atom in nine of ten, but about one magnetic run in fifty ended in another state."}}, "run_times": {"relaxation_and_ground_state": ["The learned potential PET-MAD, first guess at the structure, which DFT may not use (7 atoms): 13 s on 4 vCPUs (AMD EPYC).", "r²SCAN+rVV10 single point, 2 runs (7 atoms): 15 s (4×4×4 k-mesh, spin-polarised) and 16 s (245 k-points) on 4 vCPUs (Intel Xeon).", "r²SCAN+rVV10 relaxation (7 atoms, 4×4×4 k-mesh, 6 steps): 17 s on 4 vCPUs (Intel Xeon).", "r²SCAN+rVV10 single point with band energies, 2 runs (7 atoms, 4×4×4 k-mesh): 11 s (bands at 8 k-points) and 22 s (bands at 49 k-points) on 4 vCPUs (Intel Xeon).", "Together these used 6.3 vCPU-minutes."]}}